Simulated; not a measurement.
{"formula": "Bi2Pt2O7", "space_group": "Fd-3m", "property": "point defect", "of": {"defect": "Cl on O's site", "site": ["O", "48f", 0.4183, 0.125, 0.125]}, "method": {"name": "DD-RSH-CAM supercell at one k-point, with the atoms held where r²SCAN left them after a search in PBEsol, and corrected for its size", "program": "VASP 6.6.1, with our DFT code for the band gap and the permittivities, and pydefect 0.10.1 for the correction", "known_error": "Seventeen donors' levels were 0.19 eV from measured ones on average, but the six deeper than 0.1 eV were 0.4 off and the worst 1.7."}, "notes": ["Only the nearest neighbours are listed, so longer bonds may be left out.", "The remaining notes are on the crystal's structure and ground state.", "The ground state's two gaps alone don't show whether spin–orbit coupling has inverted the bands.", "With spin–orbit coupling a gap in r²SCAN is usually too narrow, unless the bands are inverted, so it needn't be nearer the real one than the gap without."], "caution": "Some of these results are doubtful; see the notes after them.", "structure": {"origin_choice": 2, "cell": {"a": 10.423}, "sites": [["Bi", "16c", 0, 0, 0], ["Pt", "16d", 0.5, 0.5, 0.5], ["O", "8a", 0.125, 0.125, 0.125], ["O", "48f", 0.4183, 0.125, 0.125]], "relaxed_in": "r²SCAN", "starting_structure": "a calculated one from the Materials Project"}, "values": {"host_band_gap_eV": 2.46, "stable_charges": [1, 0], "further_charges_may_be_stable": true, "transition_levels": [{"charges": "+1/0", "above_valence_band_eV": 1.82, "below_conduction_band_eV": 0.63}]}, "ground_state": {"method": "r²SCAN", "program": "our DFT code", "energy_above_hull_meV_per_atom": 11, "magnetic_order": "none"}, "notes_on_the_results": {"notes": ["Charges from +1 to −1 were calculated, in a supercell of 88 atoms whose images lie 10.4 Å apart. There, at one mean-value k-point, away from Γ, VASP relaxed ten defect structures with PBEsol, and then, with r²SCAN, the best at each charge that the defect held. A relaxation stops, often at its first step in the second functional, once it is predicted to gain under 4 meV more in the first or 8 meV in the second, and that gain is counted. One that runs out of steps may have up to 50 meV left. The size correction (after Kumagai and Oba) uses a static permittivity of 34. Of two sites it is on the one that is lowest at a charge of +1, by 2.33 eV in PBEsol. Its other charges were started only there, and on another site its levels may differ.", "VASP then ran DD-RSH-CAM on four of the defect's structures and on the perfect cell, with the atoms held. Those are the states that were stable in r²SCAN or might become so, and the hybrid hasn't tested any other charge. The valence-band top is the perfect cell's highest level, moved by r²SCAN's step from its k-point to the true top, and the gap of 2.5 eV is DD-RSH-CAM's by our DFT code. These values leave out spin–orbit coupling, which narrows the ground state's gap by 0.25 eV. DD-RSH-CAM's share of exact exchange falls from 100% at short range to 12% at long range, which is the inverse of the crystal's electronic permittivity, and is half way between at 0.3 Å. Where a band edge is made of d levels whose shell isn't full, DD-RSH-CAM's gap can be far too wide: by 1 to 3 eV in the monoxides from MnO to NiO (Liu et al., 2020, J. Phys.: Condens. Matter 32, 015502). In our tests it is 0.7 eV too wide in TiO₂, whose shell is empty, and in LiCoO₂, whose cobalt has no moment, it is 6.5 eV where HSE06 gives 4.2.", "A charge of −1 isn't counted, since its last carriers may belong to the host, and stay near the defect only in so small a cell. But it may be a real state of the defect.", "As the Fermi level rises through the gap, the defect's charge seems to go from +1 to 0, then −1. (+1/0) lies 1.82 eV above the valence-band top and 0.63 eV below the conduction-band bottom. (0/−1) isn't settled, and came out 2.24 eV above the valence-band top and 0.21 eV below the conduction-band bottom.", "Counting from the valence-band top, the study from r²SCAN's energies, in HSE06's gap of 2.1 eV, has (+1/0) at 1.49 eV. That puts (+1/0) 0.60 eV below HSE06's conduction-band bottom.", "At a charge of +1, it has 2 Pt at 2.22 Å, where O had 2 Pt at 2.03 Å and 2 Bi at 2.54 Å (of which 2 Bi are now 2.88 Å away). At a charge of 0, with one unpaired electron and 63% of the atoms' spin on two Pt, it has 2 Pt at 2.22 Å, where O had 2 Pt at 2.03 Å and 2 Bi at 2.54 Å (of which 2 Bi are now 2.88 Å away). At a charge of −1, it has 2 Pt at 2.21 Å, where O had 2 Pt at 2.03 Å and 2 Bi at 2.54 Å (of which 2 Bi are now 2.92 Å away).", "At a charge of −1, DD-RSH-CAM leaves a force of 0.7 eV/Å, net of any in the perfect cell, on an atom, so that state might gain up to some tenths of an eV by relaxing.", "At a charge of −1 the extra electrons spread widely from each of the search's usual starting structures that settled in PBEsol, whose conduction band lies too low. So three distorted starting structures were relaxed again at a k-point where that band lies 0.08 eV higher. None gave a settled structure with those electrons localised in the gap. A DX centre isn't ruled out.", "The remaining notes are on the crystal's structure and ground state.", "In our tests on compounds of Rh, Ir, Pd, Pt or Au with oxygen or a halogen, so narrow a gap in r²SCAN was typically 45 to 65% narrower than HSE06's, which may itself be too wide."]}, "run_times": {"this_property": ["Our DFT code, r²SCAN DFPT permittivity and Born charges with their ground state (22 atoms, 5×5×5 k-mesh, further k-points of its own for the field's response): 17 s on 16 vCPUs (AMD EPYC).", "Our DFT code, RPA@r²SCAN dielectric matrix at one q-point with its ground state (22 atoms, 4 k-points, 1,181 empty bands, 150 eV screening cutoff): 1.7 min on 16 vCPUs (Intel Xeon).", "Our DFT code, DD-RSH-CAM single point (22 atoms, 4×4×4 k-mesh): 48 s on 16 vCPUs (Intel Xeon).", "Our DFT code, HSE06 single point (22 atoms, 4×4×4 k-mesh): 23 s on 16 vCPUs (AMD EPYC).", "Our DFT code, r²SCAN single point with band energies (22 atoms, 4×4×4 k-mesh, bands at 4 k-points): 14 s on 4 vCPUs (Intel Xeon).", "Our DFT code, r²SCAN DFPT Γ-point phonons, permittivity and Born charges with their ground state (22 atoms, 5×5×5 k-mesh, further k-points of its own for the field's response): 86 s on 16 vCPUs (AMD EPYC).", "Our DFT code, r²SCAN DFPT Γ-point phonons with their ground state (22 atoms, 7×7×7 k-mesh): 2.9 min on 16 vCPUs (AMD EPYC).", "pydefect, finite-size charge corrections, 15 runs: 2 to 5 s each on 4 vCPUs (AMD EPYC), summing to 36 s.", "Its runs, timed or not, include those on the perfect crystal, and the semilocal search for the defect's structures."]}}